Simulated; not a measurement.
{"formula": "Sr2TmNbO6", "space_group": "Imm2", "property": "core-level binding energy in X-ray photoemission", "of": {"line": "Nb 3d5/2"}, "method": {"name": "HSE06 without the valence electrons' spin–orbit coupling, with a core electron taken out of one atom in a supercell of 80 atoms, and the valence electrons relaxed (ΔSCF)", "program": "our DFT code", "known_error": "In our tests without moments, this calculation in HSE06 put 15 measured lines of elements past Ti too low by 0.4 to 2.8 eV, so only differences between one element's crystals should be set against measurements."}, "notes": ["The hole leaves the supercell charged. Our DFT code adds 0.48 eV for its periodic images, with the electrons' permittivity of 4.2 that it gives in r²SCAN.", "Counted from the valence band's top, an energy tells as much of that top as of the atom's charge, and a spectrum that is counted from the Fermi level would lie higher.", "The 4f electrons of Tm are held in the core, so the line is counted from a valence band's top that leaves out their levels, though those may be the real crystal's highest filled ones.", "The energies are the calculation's own, with no measured line to set their scale. In the supercell, our DFT code's search for a lower state of the electrons was off. Satellites, vibrations and surfaces are left out.", "The remaining notes are on the crystal's structure and ground state.", "Tm is calculated as trivalent, with its 4f electrons held in the core, so their moment and levels are left out. Its PAW file is pslibrary's, regenerated with an added f projector that was set by agreement with VASP.", "Tm's empty 4f level may really lie below the conduction band, and narrow the gap.", "The gap in r²SCAN is usually too narrow, unless a real 4f level lies inside it."], "structure": {"cell": {"a": 5.847, "b": 8.267, "c": 5.883}, "sites": [["Sr", "4d", 0, 0.2506, 0], ["Tm", "2a", 0, 0, 0.4759], ["Nb", "2b", 0, 0.5, 0.4731], ["O", "4c", 0.2538, 0, 0.1974], ["O", "4c", 0.2684, 0, 0.7201], ["O", "4d", 0, 0.2611, 0.4546]], "relaxed_in": "r²SCAN", "starting_structure": "a calculated one from the Materials Project"}, "values": {"binding_energy_from_the_valence_band_top_eV": 203.14, "counted_from": "the valence band's top"}, "ground_state": {"method": "r²SCAN", "program": "our DFT code", "energy_above_hull_meV_per_atom": 53, "magnetic_order_without_4f_moments": "none"}, "notes_on_the_results": {"notes": ["The same calculation in plain r²SCAN gives 204.89 eV. Part of that difference is the core's own, and alike in all of the element's crystals.", "The remaining notes are on the crystal's structure and ground state.", "The crystal's relaxation began in space group Pnn2 with 20 atoms in the primitive cell, and ended within 0.03 Å of the higher symmetry of space group Imm2.", "The crystal lies 53 meV per atom above another structure of this formula, one built by analogy with a form of Sr₂LuNbO₆, in space group P2_1/c."]}, "run_times": {"this_property": ["Our DFT code, HSE06 single point (10 atoms, 32 k-points): 24 s on 16 vCPUs (AMD EPYC).", "Our DFT code, r²SCAN DFPT permittivity and Born charges with their ground state (10 atoms, 4×4×4 k-mesh, 4×4×4 k-mesh for the field's response in a reduced basis, 8×8×8 k-mesh for the sum of the electric susceptibility): 61 s on 16 vCPUs (AMD EPYC).", "pydefect, image-charge correction: 2 s on 4 vCPUs (AMD EPYC).", "Our DFT code, HSE06 ΔSCF core-level binding energy from a ground state and a spin-polarised core-hole run (80 atoms, 4 k-points): 14 min on 32 vCPUs (AMD EPYC).", "Our DFT code, r²SCAN single point (10 atoms, 32 k-points): 8 s on 4 vCPUs (AMD EPYC).", "Our DFT code, r²SCAN ΔSCF core-level binding energy from a ground state and a spin-polarised core-hole run (80 atoms, 4 k-points): 75 s on 16 vCPUs (AMD EPYC).", "Together these used 8.4 vCPU-hours."]}}